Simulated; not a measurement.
{"formula": "Cr2S3", "space_group": "R-3c", "property": "orbital make-up of the electronic states", "method": {"name": "r²SCAN, with Löwdin's projections of the states", "program": "our DFT code", "known_error": "In our tests on 61 crystals, our DFT code and VASP agreed within 0.05 eV on a centre and 1 point on a share nine times in ten, but another choice of orbitals often changes a share by 10 to 60% of itself, and typically moves a centre by 0.1 eV, or by 0.3 for an early metal's d and 0.7 for a metal's p."}, "notes": ["Our DFT code projects the states on free atoms' orbitals, made orthogonal by Löwdin's method, and our own script averages over energy, so counts and shares are approximate.", "A shell's centre is the mean energy of the middle 80% of its filled states, over all its element's atoms, and its marks are the means around their 10% and 90% points. Its count includes its share of the bonds, so a formally empty shell has one too.", "Energies are from the valence-band top, and states are counted down to −17 eV. A shell may have gaps between its marks, so its centre is a mean and needn't be a level. Weight in a distant band can pull a mark far out, and the centre too.", "The shares of the highest filled and the lowest empty state are means over any states that are degenerate with them. Those within 0.3 eV can differ, since a flatter band nearby can outweigh that state.", "The rest of the states lies in shells that aren't named, such as most elements' outer s, or in no orbital, as between the atoms. Most metals' empty p shells aren't projected on, so their neighbours' counts and shares take in part of that weight.", "The remaining notes are on the crystal's structure and ground state.", "r²SCAN can choose the wrong magnetic order, or give one to a crystal that really has none."], "caution": "The crystal's structure or ground state is in some doubt; see the notes after the results.", "structure": {"cell": {"a": 6.036, "c": 16.265}, "sites": [["Cr", "12c", 0, 0, 0.1536], ["S", "18e", 0.3065, 0, 0.25]], "relaxed_in": "r²SCAN", "starting_structure": "a guess, made by putting other elements into a known structure and scaling its cell"}, "values": {"filled_shells": {"Cr 3d": {"electrons_per_atom": 4.7, "centre_eV": -2.51, "lower_mark_eV": -5.8, "upper_mark_eV": -1.0}, "S 3p": {"electrons_per_atom": 4.7, "centre_eV": -3.33, "lower_mark_eV": -5.5, "upper_mark_eV": -1.1}}, "shares_within_0.3_eV_of_the_valence_band_top_percent": {"S 3p": 72, "Cr 3d": 23, "the rest": 4}, "shares_within_0.3_eV_of_the_conduction_band_bottom_percent": {"Cr 3d": 64, "S 3p": 24, "the rest": 12}, "shares_of_the_highest_filled_state_percent": {"S 3p": 86, "Cr 3d": 10, "the rest": 4}, "shares_of_the_lowest_empty_state_percent": {"Cr 3d": 71, "S 3p": 15, "the rest": 14}, "other_spins_edge_below_the_valence_band_top_eV": 0.34, "other_spins_edge_above_the_conduction_band_bottom_eV": 0.33, "top_and_bottom_have_opposite_spins": false}, "ground_state": {"method": "r²SCAN", "program": "our DFT code", "energy_above_hull_meV_per_atom": 7, "magnetic_order": "ferromagnetic"}, "notes_on_the_results": {"notes": ["The remaining notes are on the crystal's structure and ground state.", "The crystal lies 7 meV per atom above another structure of this formula, a measured one (COD 9007441) in space group R-3.", "Without a U, the gap in r²SCAN of a compound with moments on an open d shell can be several times too narrow."]}, "run_times": {"this_property": ["Our DFT code, r²SCAN single point with density of states (10 atoms, 6×6×6 k-mesh, 11×11×11 k-mesh for the density of states, spin-polarised): 22 s on 16 vCPUs (AMD EPYC)."]}}